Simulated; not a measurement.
{"formula": "Li2ZnH4", "space_group": "Pnma", "property": "orbital make-up of the electronic states", "method": {"name": "r²SCAN, with Löwdin's projections of the states", "program": "our DFT code", "known_error": "In our tests on 61 crystals, our DFT code and VASP agreed within 0.05 eV on a centre and 1 point on a share nine times in ten, but another choice of orbitals often changes a share by 10 to 60% of itself, and typically moves a centre by 0.1 eV, or by 0.3 for an early metal's d and 0.7 for a metal's p."}, "notes": ["Our DFT code projects the states on free atoms' orbitals, made orthogonal by Löwdin's method, and our own script averages over energy, so counts and shares are approximate.", "A shell's centre is the mean energy of the middle 80% of its filled states, over all its element's atoms, and its marks are the means around their 10% and 90% points. Its count includes its share of the bonds, so a formally empty shell has one too.", "In our tests against measurement (in arXiv:1505.05245 and arXiv:2007.11150), r²SCAN put the d states of Zn and Cd 1.6 to 3.2 eV too high.", "Energies are from the valence-band top, and states are counted down to −12 eV, or −17 for Zn 3d. A shell may have gaps between its marks, so its centre is a mean and needn't be a level. Weight in a distant band can pull a mark far out, and the centre too.", "The shares of the highest filled and the lowest empty state are means over any states that are degenerate with them. Those within 0.3 eV can differ, since a flatter band nearby can outweigh that state.", "The remaining notes are on the crystal's structure and ground state.", "The gap in r²SCAN is typically 20 to 30% too narrow, by our tests."], "caution": "Some of these results are doubtful; see the notes after them.", "structure": {"cell": {"a": 9.915, "b": 5.861, "c": 4.588}, "sites": [["Li", "4a", 0, 0, 0], ["Li", "4c", 0.2171, 0.25, 0.491], ["Zn", "4c", 0.4043, 0.25, 0.9261], ["H", "4c", 0.0554, 0.25, 0.7378], ["H", "4c", 0.4065, 0.25, 0.2756], ["H", "8d", 0.1654, 0.5278, 0.2636]], "relaxed_in": "r²SCAN", "starting_structure": "a guess, made by putting other elements into another crystal's structure, and relaxing or resizing it with learned potentials"}, "values": {"filled_shells": {"Zn 3d": {"electrons_per_atom": 10.0, "centre_eV": -5.52, "lower_mark_eV": -5.8, "upper_mark_eV": -4.5}, "H 1s": {"electrons_per_atom": 1.6, "centre_eV": -2.28, "lower_mark_eV": -5.8, "upper_mark_eV": -0.4}}, "shares_within_0.3_eV_of_the_valence_band_top_percent": {"H 1s": 86, "Zn 3d": 8, "the rest": 6}, "shares_within_0.3_eV_of_the_conduction_band_bottom_percent": {"H 1s": 5, "the rest": 95}, "shares_of_the_highest_filled_state_percent": {"H 1s": 88, "Zn 3d": 8, "the rest": 4}, "shares_of_the_lowest_empty_state_percent": {"H 1s": 4, "the rest": 95}}, "ground_state": {"method": "r²SCAN", "program": "our DFT code", "energy_above_hull_meV_per_atom": 0, "magnetic_order": "none"}, "notes_on_the_results": {"notes": ["The rest of the states lies in shells that aren't named, such as most elements' outer s, or in no orbital, as between the atoms. At the conduction-band bottom it is so large that the named shells are a poor description. Most metals' empty p shells aren't projected on, so their neighbours' counts and shares take in part of that weight."]}, "run_times": {"this_property": ["Our DFT code, r²SCAN single point with density of states (28 atoms, 90 k-points, 720-point k-mesh for the density of states): 27 s on 16 vCPUs (Intel Xeon)."]}}